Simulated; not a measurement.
{"formula": "Ba4Au", "space_group": "I4_1/amd", "property": "electric field gradients and quadrupole couplings", "method": {"name": "r²SCAN", "program": "dft", "known_error": "These runs use the DFT code's usual PAW data, as the ground state did."}, "notes": ["The gradients are for atoms at rest. Vzz is the tensor's principal value of largest size. A coupling is the size of eQVzz/h, for the isotope's tabulated quadrupole moment Q (Stone, IAEA, INDC(NDS)-0833, 2021).", "Spin–orbit coupling is left out, which can move the gradients at and beside Au. In our tests it moved some heavy elements' by next to nothing, and Bi's in Bi₂Se₃ by over half.", "The remaining notes are on the crystal's structure and ground state.", "r²SCAN can give a metal moments that are too large, or that the real one lacks, and can choose the wrong order."], "caution": "Some of these results are doubtful; see the notes after them.", "structure": {"origin_choice": 2, "cell": {"a": 10.43, "c": 9.831}, "sites": [["Ba", "16h", 0, 0.048, 0.2054], ["Au", "4a", 0, 0.75, 0.125]], "relaxed_in": "r²SCAN", "starting_structure": "a calculated one, made by putting other elements into a structure from the Materials Project or the Crystallography Open Database and relaxing it with the learned potential PET-OMat"}, "values": {"sites": {"Ba": {"Vzz_1e21_V_per_m2": -2.76, "asymmetry": 0.21, "isotope": "137Ba", "quadrupole_coupling_size_MHz": 15.8, "highest_NQR_line_MHz": 7.94}, "Au": {"Vzz_1e21_V_per_m2": -33.8, "asymmetry": 0.0, "Vzz_axis": "along c", "isotope": "197Au", "quadrupole_coupling_size_MHz": 447, "highest_NQR_line_MHz": 224}}}, "ground_state": {"method": "r²SCAN", "program": "dft", "energy_above_hull_meV_per_atom": null, "magnetic_order": "ferromagnetic"}, "notes_on_the_results": {"notes": ["The gradient at Au is less sure than the known error says. Those of linear gold(I) were 11 to 38% too small, and those of square-planar gold(III) up to 1.9 mm/s off, most of all where the measured one is near zero.", "At Ba, a coarser mesh of k-points may change the gradient by up to a quarter, or by 0.04 × 10²¹ V/m² where it is small.", "The gradients are those of the magnetic state, whose order, uneven filling of the orbitals or slight distortion can give a site a gradient or an asymmetry that the structure's symmetry forbids. Where it makes a site's atoms differ, the largest is given. Vzz runs from −2.76 to −2.38 at Ba. An NQR line leaves out the hyperfine field of that order, which would split it.", "The remaining notes are on the crystal's structure and ground state.", "We don't give the energy above the hull, which is in doubt."]}, "run_times": {"this_property": ["r²SCAN single point with electric field gradients (10 atoms, 768 k-points, spin-polarised): 4.0 min on 16 vCPUs (Intel Xeon).", "r²SCAN single point with electric field gradients on a coarser k-mesh as a check (10 atoms, 7×7×7 k-mesh, spin-polarised): 12 min on 4 vCPUs (Intel Xeon).", "Together these used 1.8 vCPU-hours."]}}